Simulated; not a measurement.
{"material": "amorphous SiO₂", "defect": "Au in place of Si", "method": "These results are calculated by density functional theory, in the hybrid HSE06 unless a key names another functional. The film is modelled by 6 periodic cells, with no surface, which were chosen from 12 for a low energy, a wide gap and few dangling bonds. First the learned potential PET-MAD-S 1.6 quenched them from the melt at about 80 K/ps, with springs to keep hot anions from pairing. r²SCAN then aged each by keeping whichever of over 100 local disturbances lowered it, and r²SCAN+rVV10 relaxed it to zero stress. Plain r²SCAN then relaxed its atoms once more. Each site is a random Si atom of a cell. The film only relaxes about the defect, and isn't melted or annealed with it, so an impurity that was there during growth may be bonded otherwise. Our plane-wave PAW DFT code relaxed each charge at fixed volume and spin, first in r²SCAN (500 eV) from distorted starts and from the neighbouring charges' structures, and then in HSE06 (450 eV) from the best of those, at the k-point (¼, ¼, ¼), with Γ too for the band edges. Spin–orbit coupling and zero-point motion are left out. Charged cells have Kumagai and Oba's correction, and vertical levels that of Gake et al., both in our own code, with the film's dielectric constants from perturbation theory in r²SCAN, at Γ in one to three of its cells.", "known_error": "In our tests, mostly on vacancies, H and main-group guests in oxides and nitrides, a site's thermodynamic level in HSE06 moved by 0.05 eV in VASP at the same structures (root mean square), by 0.2 in a cell four times as large, and by 0.2 with 60% more starts, which moved a mean of six sites by 0.1. Most hardly moved, and a few by 1 eV or more. Those starts moved HSE06's vertical levels by 0.4 eV, and formation energies in both HSE06 and r²SCAN by 0.2, apart from two sites in Si₃N₄. Where we compared them, HSE06's gaps of such cells lay from about 1.5 eV under measured ones (SiO₂ and AlN) to about 1 over (Nb₂O₅), so whether a level near an edge is in a real film's gap isn't settled.", "check_against_measurements": "In HSE06, eleven vertical levels in amorphous oxides were 0.9 eV from measured absorption, photoemission and detrapping energies (root mean square), which misses our bar of 0.6, though an absorption also has the attraction that these leave out. The error in a change was 1.2 eV, against 2.1 for predicting none. HSE06's thermodynamic levels in two silicate glasses failed against redox potentials in melts: under 80% of pairs were in order, and changes were worse than predicting none. A melt compensates each charge and these cells don't, and the errors follow the defect's charge, by about 1 eV for each unit.", "warnings": ["Some of these results are doubtful; see the notes after them."], "definitions": "A level is the Fermi level at which two relaxed charges are equal in energy, whatever barrier lies between them. A vertical level keeps the atoms of its first charge, and has no attraction between electron and hole. Each method's edges are its own highest filled and lowest empty levels of the same cell with nothing added. They can be tail states, and they and the film's own traps can lie on the miscoordinated atoms that a fast quench leaves. U is the level at which a charge gains an electron less that at which it loses one. It is given only at sites where every carrier is on or beside the defect, and the spin on the Au changes in both steps with no bond between anions made or broken, so its mean needn't be the difference of the mean levels. A carrier counts as spread if under about half of it lies in a sphere of 15 atoms' volume. So small a cell can't hold a shallow, hydrogen-like state. A state with no unpaired electron is spin-restricted. Each method has its own state of each charge, which is the lowest that it found, except that one with a spread carrier has to be 0.7 eV lower to count, and one with a carrier trapped elsewhere 0.5 eV. Charges that weren't tried can be lower, as the film itself can trap further carriers. A bond is any contact within 0.45 Å of the covalent radii's sum that no third atom bridges at over 80°. Formation energies have the Fermi level at the method's own valence edge, and exchange atoms with fcc Au and Si. They leave out what the glass itself gained, where undoing the defect shows a gain. If the Au held all the change, its formal valence would be the charge plus 4. An atom's spin or share is that in its Voronoi cell.", "charges_tried": ["0", "−1", "−2"], "charges_left_out_as_too_large_for_the_cell": ["−3"], "site": "1 of 6", "place_angstrom": [2.96, 10.51, 0.49], "bonds_of_the_Si_that_was_there_in_r2scan": "O at 1.60, O at 1.61, O at 1.61, O at 1.62 Å", "the_host_cells_atoms_by_number_of_bonds_in_r2scan": {"O": {"2": 72}, "Si": {"4": 36}}, "structure_before_relaxing_made_from_the_r2scan_host": {"lattice_angstrom": [[11.376, -0.183, 0.083], [-0.183, 11.779, 0.377], [0.083, 0.377, 11.96]], "positions_angstrom": {"O1": [1.97, 9.82, 11.91], "O2": [2.3, 9.64, 4.19], "O3": [10.48, 2.21, 10.49], "O4": [1.3, 4.61, 3.98], "O5": [5.87, 3.27, 6.01], "O6": [4.55, 8.43, 3.78], "O7": [4.61, 11.02, 4.01], "O8": [11.03, 9.3, 10.87], "O9": [1.16, 7.24, 3.78], "O10": [1.61, 10.75, 9.49], "O11": [3.93, 6.27, 11.7], "O12": [4.97, 10.13, 6.44], "O13": [10.45, 5.49, 7.13], "O14": [9.49, 6.19, 12.12], "O15": [6.29, 6.56, 4.25], "O16": [8.74, 8.62, 4.32], "O17": [3.85, 6.69, 9.14], "O18": [0.23, 9.35, 2.57], "O19": [5.28, 1.68, 1.22], "O20": [6.49, 10.69, 10.13], "O21": [9.2, 9.83, 6.56], "O22": [8.81, 4.47, 2.39], "O23": [4.32, 10.02, 8.95], "O24": [0.41, 2.1, 4.07], "O25": [6.4, 5.69, 6.76], "O26": [2.71, 11.08, 7.15], "O27": [5.01, 6.68, 1.91], "O28": [6.47, 3.86, 8.61], "O29": [10.86, 10.85, 0.69], "O30": [0.01, 9.15, 5.22], "O31": [6.12, 5.9, 10.27], "O32": [1.33, 6.48, 8.06], "O33": [1.57, 1.25, 7.79], "O34": [4.58, 4.18, 1.63], "O35": [8.68, 10.7, 11.4], "O36": [2.53, 0.57, 12.23], "O37": [7.26, 2.81, 3.79], "O38": [0.4, 1.68, 1.44], "O39": [8.39, 0.94, 9.36], "O40": [8.34, 3.88, 6.79], "O41": [9.13, 7.06, 2.36], "O42": [0.98, 3.34, 6.29], "O43": [11.14, 4.56, 11.08], "O44": [3.51, 9.99, 1.9], "O45": [5.22, 8.38, 10.73], "O46": [10.27, 3.97, 5.01], "O47": [10.62, 11.44, 3.35], "O48": [2.98, 8.46, 7.41], "O49": [6.85, 8.41, 2.46], "O50": [8.49, 4.7, 10.19], "O51": [8.59, 6.02, 5.35], "O52": [1.84, 8.19, 9.87], "O53": [10.85, 8.11, 7.69], "O54": [10.34, 6.46, 9.56], "O55": [6.0, 0.86, 5.24], "O56": [10.48, 1.89, 7.87], "O57": [2.49, 5.82, 1.98], "O58": [6.36, 3.37, 11.1], "O59": [7.77, 2.43, 1.17], "O60": [2.82, 2.29, 1.79], "O61": [9.56, 1.97, 2.91], "O62": [0.11, 10.85, 7.28], "O63": [9.08, 9.69, 2.03], "O64": [10.58, 11.65, 9.97], "O65": [0.95, 3.55, 8.92], "O66": [7.04, 0.82, 11.59], "O67": [11.23, 5.51, 2.11], "O68": [4.67, 2.54, 3.69], "O69": [4.29, 10.86, 11.42], "O70": [7.08, 10.49, 5.05], "O71": [1.66, 2.88, 11.32], "O72": [7.17, 8.11, 6.27], "Si73": [8.43, 8.43, 2.76], "Si74": [10.99, 1.27, 2.9], "Si75": [2.52, 7.44, 8.6], "Si76": [9.83, 5.47, 10.72], "Si77": [10.29, 10.69, 11.25], "Si78": [1.83, 1.63, 0.7], "Si79": [5.08, 9.95, 10.34], "Si80": [6.75, 4.14, 7.05], "Si81": [5.96, 2.37, 4.67], "Si82": [9.43, 4.84, 6.08], "Si83": [3.73, 9.78, 3.46], "Si84": [5.6, 11.08, 5.29], "Si85": [8.33, 2.94, 2.59], "Si86": [7.11, 6.62, 5.65], "Si87": [11.09, 6.58, 8.14], "Si88": [1.41, 11.43, 8.04], "Si89": [4.35, 2.66, 2.11], "Si90": [10.75, 9.39, 6.72], "Si91": [0.4, 3.38, 10.44], "Si92": [3.75, 9.9, 7.46], "Si93": [4.8, 6.82, 10.46], "Si94": [0.4, 3.55, 4.8], "Si95": [1.25, 9.54, 10.5], "Si96": [0.92, 8.83, 3.95], "Si97": [9.98, 1.26, 9.28], "Si98": [6.57, 1.88, 0.26], "Si99": [9.66, 5.68, 1.75], "Si100": [1.19, 5.85, 2.94], "Si101": [0.66, 2.57, 7.66], "Si102": [8.03, 9.31, 5.59], "Si103": [5.67, 7.51, 3.1], "Si104": [7.53, 11.69, 10.82], "Si105": [10.56, 10.31, 2.19], "Si106": [3.94, 5.63, 1.33], "Si107": [6.88, 4.48, 10.05], "Au108": [2.96, 10.51, 0.49]}}, "gap_in_hse06_ev": 7.56, "gap_in_r2scan_ev": 6.42, "levels": [{"charges": "0/−1", "above_valence_edge_in_hse06_ev": 2.13, "below_conduction_edge_in_hse06_ev": 5.43, "above_valence_edge_in_r2scan_ev": 1.68}, {"charges": "−1/−2", "above_valence_edge_in_hse06_ev": 6.54, "below_conduction_edge_in_hse06_ev": 1.02, "above_valence_edge_in_r2scan_ev": 5.63}], "vertical_levels": [{"from_charge": "0", "to_charge": "−1", "above_valence_edge_in_hse06_ev": 2.91, "below_conduction_edge_in_hse06_ev": 4.66}, {"from_charge": "−1", "to_charge": "0", "above_valence_edge_in_hse06_ev": 1.4, "below_conduction_edge_in_hse06_ev": 6.16}, {"from_charge": "−1", "to_charge": "−2", "above_valence_edge_in_hse06_ev": 8.35, "below_conduction_edge_in_hse06_ev": -0.79, "notes_on_hse06": ["Here it lies within the conduction band."]}, {"from_charge": "−2", "to_charge": "−1", "above_valence_edge_in_hse06_ev": 4.42, "below_conduction_edge_in_hse06_ev": 3.15}], "u_by_charge_in_hse06_ev": {"−1": 4.42}, "states_in_hse06": [{"charge": "0", "unpaired_electrons": 1, "carriers": "on or beside the defect", "lowest_of_the_charges_tried_at_fermi_levels": "below 2.13 eV", "formation_energy_in_r2scan_ev": 11.13, "bonds_of_the_added_Au": "O at 1.89, O at 1.90, O at 1.91, O at 1.91 Å", "atoms_with_most_spin": [{"atom": "Au108", "spin": 0.29}, {"atom": "O36", "spin": 0.21, "from_the_added_atom_angstrom": 1.9, "bonds": "Si at 1.63, Au at 1.91 Å"}, {"atom": "O1", "spin": 0.18, "from_the_added_atom_angstrom": 1.9, "bonds": "Si at 1.63, Au at 1.89 Å"}, {"atom": "O44", "spin": 0.11, "from_the_added_atom_angstrom": 1.9, "bonds": "Si at 1.62, Au at 1.90 Å"}], "unpaired_electrons_tried_in_either_method": [1, 3], "starts": {"HSE06": 3, "r²SCAN": 11}, "largest_force_ev_per_angstrom": 0.043, "relaxed_positions_of_atoms_that_moved_over_0.15_angstrom": {"O1": [2.02, 10.92, 11.02], "O2": [2.39, 9.44, 3.91], "O5": [5.78, 3.42, 5.97], "O6": [4.93, 8.8, 3.68], "O7": [4.35, 11.04, 4.72], "O8": [11.17, 9.34, 11.0], "O9": [1.26, 7.14, 3.35], "O10": [1.08, 10.29, 8.76], "O11": [4.19, 6.29, 11.79], "O12": [5.3, 10.35, 7.04], "O15": [6.23, 6.66, 4.36], "O16": [8.43, 8.54, 4.21], "O17": [3.73, 6.47, 9.26], "O18": [0.3, 9.42, 2.36], "O20": [6.33, 10.68, 10.38], "O21": [9.29, 9.86, 6.23], "O23": [4.08, 10.25, 9.35], "O24": [0.28, 2.07, 4.25], "O26": [2.88, 11.05, 7.11], "O27": [4.66, 6.7, 2.25], "O28": [6.52, 3.72, 8.54], "O29": [10.72, 10.99, 0.67], "O30": [-0.02, 8.79, 4.89], "O31": [6.15, 5.69, 10.19], "O32": [1.29, 6.73, 8.16], "O33": [1.44, 1.08, 7.49], "O34": [4.75, 4.17, 1.72], "O35": [8.68, 10.53, 11.33], "O36": [1.96, 0.54, 12.96], "O37": [7.14, 2.92, 3.8], "O38": [0.22, 2.07, 1.66], "O41": [9.38, 7.03, 2.32], "O43": [11.19, 4.58, 10.83], "O44": [4.0, 10.85, 2.23], "O45": [5.44, 8.17, 10.34], "O48": [3.28, 8.49, 7.67], "O49": [6.94, 8.0, 2.15], "O50": [8.56, 4.67, 10.05], "O52": [2.05, 8.32, 10.09], "O53": [10.8, 8.19, 7.48], "O54": [10.29, 6.62, 9.53], "O55": [6.1, 0.98, 5.42], "O57": [2.43, 5.42, 1.75], "O58": [6.53, 3.2, 11.03], "O61": [9.39, 1.94, 3.15], "O62": [0.31, 10.82, 6.44], "O65": [1.04, 3.25, 8.94], "O66": [7.15, 0.72, 11.75], "O67": [11.23, 5.22, 2.0], "O69": [4.31, 9.8, 11.97], "O71": [1.52, 2.79, 11.42], "Si73": [8.46, 8.29, 2.63], "Si74": [10.86, 1.32, 3.05], "Si75": [2.58, 7.49, 8.77], "Si78": [1.62, 1.77, 0.93], "Si79": [5.05, 9.73, 10.53], "Si83": [3.87, 10.01, 3.6], "Si84": [5.63, 11.18, 5.68], "Si87": [11.06, 6.72, 8.11], "Si88": [1.36, 11.3, 7.55], "Si90": [10.8, 9.31, 6.31], "Si92": [3.9, 10.0, 7.77], "Si93": [4.88, 6.65, 10.39], "Si95": [1.26, 9.72, 10.24], "Si96": [0.99, 8.69, 3.64], "Si100": [1.2, 5.64, 2.76], "Si107": [6.97, 4.33, 9.97], "Au108": [2.95, 10.7, 0.65]}}, {"charge": "−1", "unpaired_electrons": 0, "carriers": "on or beside the defect", "lowest_of_the_charges_tried_at_fermi_levels": "above 2.13 eV and below 6.54 eV", "formation_energy_in_r2scan_ev": 12.81, "correction_included_in_hse06_ev": 0.25, "bonds_of_the_added_Au": "O at 1.93, O at 1.93, O at 1.95, O at 1.95 Å", "unpaired_electrons_tried_in_either_method": [0, 2], "starts": {"HSE06": 1, "r²SCAN": 14}, "largest_force_ev_per_angstrom": 0.017, "relaxed_positions_of_atoms_that_moved_over_0.15_angstrom": {"O1": [1.97, 10.92, 11.05], "O2": [2.37, 9.47, 3.93], "O5": [5.78, 3.41, 5.96], "O6": [4.89, 8.78, 3.77], "O7": [4.33, 11.04, 4.77], "O8": [11.13, 9.3, 10.97], "O9": [1.26, 7.15, 3.36], "O10": [1.07, 10.26, 8.77], "O11": [4.21, 6.3, 11.8], "O12": [5.31, 10.34, 7.06], "O15": [6.24, 6.66, 4.36], "O16": [8.44, 8.52, 4.23], "O17": [3.72, 6.46, 9.27], "O18": [0.27, 9.4, 2.36], "O20": [6.32, 10.68, 10.35], "O21": [9.29, 9.86, 6.24], "O23": [4.07, 10.22, 9.36], "O24": [0.29, 2.07, 4.25], "O26": [2.88, 11.04, 7.13], "O27": [4.65, 6.72, 2.27], "O28": [6.53, 3.71, 8.53], "O29": [10.66, 10.97, 0.65], "O30": [-0.03, 8.79, 4.89], "O31": [6.14, 5.68, 10.18], "O32": [1.3, 6.72, 8.15], "O33": [1.43, 1.07, 7.49], "O34": [4.77, 4.19, 1.75], "O35": [8.66, 10.5, 11.31], "O36": [1.94, 0.54, 13.0], "O37": [7.14, 2.91, 3.79], "O38": [0.23, 2.11, 1.66], "O41": [9.33, 7.03, 2.3], "O43": [11.19, 4.56, 10.83], "O44": [4.04, 10.86, 2.27], "O45": [5.47, 8.17, 10.31], "O48": [3.27, 8.48, 7.66], "O49": [6.91, 8.05, 2.19], "O50": [8.55, 4.66, 10.05], "O52": [2.03, 8.3, 10.1], "O53": [10.79, 8.17, 7.47], "O54": [10.29, 6.6, 9.53], "O55": [6.11, 0.97, 5.42], "O57": [2.43, 5.44, 1.76], "O58": [6.53, 3.19, 11.03], "O60": [2.83, 2.49, 1.73], "O61": [9.41, 1.94, 3.15], "O62": [0.31, 10.81, 6.45], "O65": [1.03, 3.24, 8.94], "O66": [7.15, 0.71, 11.75], "O67": [11.22, 5.25, 2.01], "O69": [4.34, 9.75, 11.99], "O71": [1.53, 2.78, 11.42], "Si73": [8.43, 8.31, 2.65], "Si74": [10.87, 1.33, 3.03], "Si75": [2.57, 7.5, 8.78], "Si78": [1.64, 1.73, 0.93], "Si79": [5.04, 9.72, 10.56], "Si83": [3.86, 10.03, 3.61], "Si84": [5.62, 11.17, 5.7], "Si88": [1.36, 11.28, 7.58], "Si90": [10.8, 9.3, 6.32], "Si92": [3.9, 9.99, 7.79], "Si93": [4.89, 6.66, 10.39], "Si95": [1.27, 9.73, 10.27], "Si96": [0.99, 8.71, 3.64], "Si100": [1.2, 5.65, 2.77], "Si101": [0.6, 2.43, 7.62], "Si107": [6.96, 4.32, 9.97], "Au108": [2.97, 10.68, 0.68]}}, {"charge": "−2", "unpaired_electrons": 1, "carriers": "on or beside the defect", "lowest_of_the_charges_tried_at_fermi_levels": "above 6.54 eV", "formation_energy_in_r2scan_ev": 18.44, "correction_included_in_hse06_ev": 1.24, "bonds_of_the_added_Au": "O at 1.98, O at 2.00, O at 2.14, O at 2.35 Å", "atoms_with_most_spin": [{"atom": "Au108", "spin": 0.57}, {"atom": "O69", "spin": 0.17, "from_the_added_atom_angstrom": 2.1, "bonds": "Si at 1.56, Au at 2.14 Å"}, {"atom": "O36", "spin": 0.1, "from_the_added_atom_angstrom": 2.4, "bonds": "Si at 1.60, Si at 1.88, Au at 2.35 Å"}], "unpaired_electrons_tried_in_either_method": [1], "starts": {"HSE06": 1, "r²SCAN": 18}, "largest_force_ev_per_angstrom": 0.036, "relaxed_positions_of_atoms_that_moved_over_0.15_angstrom": {"O1": [1.88, 10.74, 11.26], "O2": [2.46, 9.31, 4.11], "O3": [10.22, 2.15, 10.45], "O5": [5.71, 3.44, 5.95], "O6": [4.92, 8.82, 3.43], "O7": [4.39, 10.72, 5.05], "O9": [1.16, 7.14, 3.46], "O10": [1.09, 10.3, 8.86], "O11": [4.1, 6.22, 11.76], "O12": [5.38, 10.48, 7.35], "O15": [6.33, 6.8, 4.25], "O16": [8.48, 8.75, 4.19], "O17": [3.73, 6.48, 9.23], "O18": [0.44, 9.51, 2.45], "O20": [6.28, 10.68, 10.3], "O21": [9.35, 9.89, 6.34], "O23": [3.99, 10.19, 9.56], "O24": [0.19, 2.1, 4.38], "O26": [2.95, 11.16, 7.31], "O27": [4.97, 6.61, 2.07], "O28": [6.55, 3.82, 8.49], "O29": [10.64, 11.09, 0.5], "O30": [-0.02, 8.81, 4.95], "O31": [6.11, 5.69, 10.2], "O32": [1.34, 6.71, 8.08], "O33": [1.4, 1.11, 7.54], "O35": [8.6, 10.51, 11.28], "O36": [1.35, 0.45, 13.41], "O37": [6.98, 2.99, 3.75], "O38": [0.07, 2.32, 1.82], "O39": [8.24, 0.81, 9.33], "O40": [8.29, 3.97, 6.62], "O41": [9.44, 7.06, 2.42], "O42": [0.89, 3.44, 6.44], "O44": [3.84, 11.15, 2.61], "O45": [5.43, 8.16, 10.36], "O46": [10.34, 4.22, 5.02], "O47": [10.42, 11.61, 3.33], "O48": [3.29, 8.57, 7.72], "O49": [7.12, 8.17, 2.09], "O51": [8.63, 6.21, 5.39], "O52": [1.94, 8.23, 10.09], "O53": [10.82, 8.19, 7.56], "O55": [5.98, 1.01, 5.43], "O57": [2.49, 5.59, 1.87], "O58": [6.54, 3.21, 11.0], "O61": [9.26, 2.04, 3.32], "O62": [0.41, 10.8, 6.51], "O63": [9.44, 9.68, 2.0], "O64": [10.44, 11.57, 9.85], "O65": [0.94, 3.22, 9.04], "O66": [7.16, 0.74, 11.71], "O67": [11.24, 5.21, 2.05], "O68": [4.51, 2.36, 3.68], "O69": [4.59, 9.79, 12.21], "O70": [7.07, 10.67, 5.34], "O71": [1.3, 2.53, 11.51], "O72": [7.23, 8.24, 6.34], "Si73": [8.65, 8.46, 2.61], "Si74": [10.72, 1.41, 3.16], "Si75": [2.57, 7.52, 8.77], "Si78": [1.36, 1.63, 1.09], "Si79": [5.04, 9.71, 10.71], "Si81": [5.78, 2.43, 4.68], "Si82": [9.43, 5.0, 6.08], "Si83": [3.87, 10.02, 3.71], "Si84": [5.65, 11.18, 5.9], "Si85": [8.18, 3.02, 2.68], "Si86": [7.13, 6.79, 5.64], "Si88": [1.39, 11.31, 7.68], "Si89": [4.26, 2.54, 2.07], "Si90": [10.86, 9.32, 6.39], "Si91": [0.23, 3.17, 10.5], "Si92": [3.94, 10.06, 7.97], "Si93": [4.85, 6.66, 10.4], "Si95": [1.22, 9.68, 10.35], "Si96": [1.02, 8.73, 3.72], "Si97": [9.81, 1.16, 9.23], "Si100": [1.2, 5.67, 2.83], "Si101": [0.55, 2.46, 7.67], "Si103": [5.84, 7.64, 2.93], "Si105": [10.91, 10.62, 2.06], "Si107": [6.97, 4.36, 9.96], "Au108": [2.9, 10.66, 0.92]}}], "notes_on_the_results": {"warnings": ["HSE06 often shares a hole between two O in silica, as at five of our six sites of Al there, where spin resonance finds it on one."]}}